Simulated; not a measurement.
{"formula": "MgAgSb", "space_group": "I-4c2", "property": "point defect", "of": {"defect": "Sr on Ag's site", "site": ["Ag", "8e", 0.2801, 0.2801, 0.25]}, "method": {"name": "HSE06 supercell at one k-point, with the atoms held where r²SCAN left them after a search in PBEsol, and corrected for its size", "program": "VASP 6.6.1, with our DFT code for the band gap and the permittivities, and pydefect 0.10.1 for the correction"}, "notes": ["A shallow level's depth isn't the hybrid's own, since the model takes its mass and permittivity from the study in r²SCAN."], "caution": "Some of these results are doubtful; see the notes after them.", "values": {"host_band_gap_eV": 0.3, "stable_charges": [1, 0], "further_charges_may_be_stable": true, "transition_levels": [{"charges": "+1/0", "above_valence_band_eV": 0.3, "below_conduction_band_eV": 0.0, "kind": "shallow donor"}]}, "structure": {"cell": {"a": 9.221, "c": 12.653}, "sites": [["Mg", "16i", 0.0276, 0.2809, 0.1133], ["Ag", "4a", 0, 0, 0.25], ["Ag", "4b", 0, 0, 0], ["Ag", "8e", 0.2801, 0.2801, 0.25], ["Sb", "16i", 0.0267, 0.2661, 0.3832]], "relaxed_in": "r²SCAN", "starting_structure": "a measured one from the Crystallography Open Database"}, "ground_state": {"method": "r²SCAN", "program": "our DFT code", "energy_above_hull_meV_per_atom": 23, "magnetic_order": "none"}, "notes_on_the_results": {"notes": ["Charges from +1 to −1 were calculated, in a supercell of 96 atoms whose images lie 13.0 Å apart. There, at one mean-value k-point, away from Γ, VASP relaxed 13 defect structures with PBEsol, and then, with r²SCAN, the best at each charge that the defect held. A relaxation stops, often at its first step in the second functional, once it is predicted to gain under 4 meV more in the first or 8 meV in the second, and that gain is counted. One that runs out of steps may have up to 50 meV left. The size correction (after Kumagai and Oba) uses a static permittivity of 31 to 32 by axis. Of three sites it is on the one that is lowest at a charge of +1, by 0.25 and 0.79 eV in PBEsol. Its other charges were started only there, and on another site its levels may differ.", "VASP then ran HSE06 on two of the defect's structures and on the perfect cell, with the atoms held. Those are the states that were stable in r²SCAN or might become so, and the hybrid hasn't tested any other charge. The valence-band top is the perfect cell's highest level, moved by r²SCAN's step from its k-point to the true top, and the gap of 0.3 eV is HSE06's by our DFT code. These values leave out spin–orbit coupling, which hardly changes the ground state's gap.", "As the Fermi level rises through the gap, the defect's charge goes from +1 to 0. (+1/0) is shallow: no deeper state of its electron was found, and a hydrogen-like model with a calculated band mass of 0.27 free-electron masses binds it by under 0.01 eV. No negative state was found to be stable in the gap.", "Counting from the valence-band top, the study from r²SCAN's energies, in the same gap, has (+1/0) shallow, under 0.01 eV from the conduction-band bottom by a hydrogen-like model.", "At a charge of +1, it has 5 Sb at 3.03 to 3.38 Å, 3 Ag at 3.21 to 3.37 Å and 1 Mg at 3.45 Å, where Ag had 4 Sb at 2.87 Å, 1 Ag at 2.87 Å and 4 Mg at 2.91 Å (of which 3 Mg are now 3.84 to 4.23 Å away, 1 Ag is now 4.81 Å away and 1 Sb is now 5.02 Å away), and lies 2.4 Å off the site, and one Mg atom has moved 3.0 Å away from the defect's site.", "In HSE06 some of the charge is in a band at a charge of 0, so that state is left out.", "At a charge of −1 the extra electrons spread widely from each of the search's usual starting structures that settled in PBEsol, whose conduction band lies too low. So four distorted starting structures were relaxed again at a k-point where that band lies 0.37 eV higher. None gave a settled structure with those electrons localised in the gap. A DX centre isn't ruled out.", "These further numbers aren't settled. A state at a charge of 0 isn't counted, since some of the charge is in a band. If it is counted, then by HSE06's own states, at +1 and 0, (+1/0) lies 0.22 eV inside the conduction band. The energy of so spread an electron depends on the cell. At its one k-point, the perfect crystal's lowest empty level lies 0.37 eV above the conduction-band bottom, and the electron gains up to 0.06 eV by exchange with itself.", "At a charge of +1 it has moved so far that it is really an interstitial beside a vacancy. Only the nearest neighbours are listed, so longer bonds may be left out.", "Another form of this crystal is 3 meV per atom lower, so this one may be unstable to a distortion that this supercell can't hold.", "The remaining notes are on the crystal's structure and ground state.", "In r²SCAN, a gap as narrow as this crystal's is often half the real one, or less."], "on_the_method": {"known_error": "Twenty donors' levels were 0.13 eV from measured ones on average, but the eight deeper than 0.1 eV were 0.3 off and the worst 1.2."}}, "run_times": {"this_property": ["Our DFT code, r²SCAN single point (24 atoms, 16 k-points): 24 s on 4 vCPUs (Intel Xeon).", "Our DFT code, HSE06 single point with band energies, 3 runs (24 atoms, 3×3×3 k-mesh): from 3.2 min (bands at 4 k-points) to 5.4 min (bands at 10 k-points) on 32 vCPUs (Intel Xeon), summing to 14 min.", "Our DFT code, r²SCAN single point with band energies (24 atoms, 75 k-points, bands at 4 k-points): 71 s on 4 vCPUs (Intel Xeon).", "Our DFT code, r²SCAN DFPT Γ-point phonons, permittivity and Born charges with their ground state (24 atoms, 75 k-points, 8×8×8 k-mesh for the density and further k-points of its own for the field's response): 21 min on 16 vCPUs (Intel Xeon).", "pydefect, finite-size charge corrections, 13 runs: 2 to 4 s each on 4 vCPUs (AMD EPYC), summing to 32 s.", "Its runs, timed or not, include those on the perfect crystal, and the semilocal search for the defect's structures."]}}